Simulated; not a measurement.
{"material": "amorphous SiO₂/largely crystalline HfO₂ with an oxide layer of 50% Ac and 50% Hg", "family": "dipole layers between amorphous silica and largely crystalline hafnia", "design": {"dopant": "Hg", "codopant": "Ac", "share": 50}, "added_cations_1e14_per_cm2": {"Ac": 3.63, "Hg": 3.63}, "method": "Learned potentials made this structure. NEP89 quenched the two films, and PET-MAD relaxed them, and then, with every mass set to 25 u, melted the middle of the stack at 5000 K, held it at 3200 K for 4.5 ps, cooled it to 1400 K in 9 ps and then to 100 K, and relaxed it. r²SCAN at 500 eV (PAW, Γ point, dipole correction) then relaxed it for up to 12 steps, towards 0.12 eV/Å. Atoms tagged 0 stayed where the potentials put them, and those tagged 2 moved as one body. The undoped stacks' and crystalline oxides' values were calculated beforehand in the DFT code, with the same PAW files. A threshold shift is the vacuum step of a blank, which is the same stack with a layer of HfO₂, less this stack's.", "check_against_measurements": "This method missed its check: for six elements, differences between mean shifts were 0.32 V off, where 0.25 was allowed and predicting no change gives 0.44. That supports a large change's direction, and not its size. The other quantities are unchecked. No measured shift was compared for Ac. No measured shift was compared for Hg.", "limits": "There is no silicon channel, gate metal or fixed charge, and the layer was put at the interface by hand. The potentials have no explicit long-range electrostatics. PET-MAD's energies favour large dipoles more than r²SCAN's do, so it probably exaggerates differences between layers. The slab's free faces can set its gap. The melt's height is fixed by an assumed volume for each oxide, which the added thickness mostly repeats.", "note": "This is one small glass. Its step scatters from glass to glass by 0.6 to 1.2 V, depending on the layer, so only the mean of many is a prediction. A state's shares are as the DFT code divides it among the atoms, and another division would give other shares.", "zero_of_the_shifts": "The blank only adds HfO₂ to HfO₂, which should shift nothing, yet its vacuum step lies 0.26 ± 0.05 V from that of the stack with no layer, for an unknown cause. So the zero of these shifts is unsure by about that much, and those from the blank were mostly more negative than the measured ones.", "r2SCAN": {"vacuum_step_hafnia_less_silica_eV": -0.359, "slab_gap_eV": 1.769, "highest_filled_state_shares": {"O": 0.89, "Si": 0.0, "Hf": 0.01, "Hg": 0.08, "Ac": 0.02}, "lowest_empty_state_shares": {"O": 0.49, "Si": 0.03, "Hf": 0.02, "Hg": 0.46, "Ac": 0.0}, "threshold_shift_V": -1.503, "largest_force_left_eV_per_angstrom": 0.835, "dopants": {"Ac": {"effective_coordination_number": 5.64, "oxygen_bond_angstrom": 2.504, "share_of_its_oxygens_on_Si": 0.05, "share_of_its_oxygens_on_Hf": 0.9}, "Hg": {"effective_coordination_number": 2.89, "oxygen_bond_angstrom": 2.132, "share_of_its_oxygens_on_Si": 0.55, "share_of_its_oxygens_on_Hf": 0.64}}, "Si_O_Si_bridges": 44, "oxygens_on_one_Si": 8, "O_O_bonds": 0}, "structure_from_the_learned_potentials": {"cell_angstrom": [10.5, 10.5, 29.0], "elements": "O O O O Si O Si O O O O O Si O O Si Si Si O Si Si O O O Si O Si O O Si O O O Si O O O O O Si Si O O Si O O O O O Si Si O O O O O O Si Si O Si O O O Si Si O O Si O O Si O Hf Hf O O O O O O O O O O O O Hf O O Hf Hf O O O Hf Hf O O Hf O Hf Hf O Hf Hf Hf Hf O O Hf O Hf O O O O O O O O O O Hf O O O O Hf Hf Hf Hf O O O O Hf O Hf O O Hf O O O O Hg O O O Hg O O O O Ac Ac Ac Ac Hg O Hg", "tags": "010011110010000101000110111100010010000011101100100010111111000110101101212112222211122112221222111211121121112222121111211121222112122222212111111111111111111111", "positions_angstrom": [[7.958, 3.794, 7.454], [6.15, 8.512, 9.848], [5.118, 6.359, 5.154], [9.864, 5.05, 5.903], [2.924, 9.652, 9.411], [0.795, 2.736, 9.553], [3.274, 4.384, 10.994], [9.101, 2.989, 13.769], [9.252, 0.925, 7.605], [0.346, 1.408, 5.472], [4.699, 3.737, 11.398], [6.62, 9.999, 7.467], [1.799, 3.466, 8.416], [5.679, 4.941, 7.242], [5.818, 0.955, 5.294], [9.336, 8.007, 12.084], [1.825, 1.175, 6.149], [2.674, 3.296, 13.756], [1.164, 7.209, 6.36], [4.845, 2.131, 5.845], [5.746, 4.946, 5.61], [6.457, 3.62, 9.509], [6.467, 2.71, 14.332], [1.703, 10.051, 6.155], [0.936, 1.232, 10.138], [1.249, 3.142, 14.516], [6.78, 7.236, 10.675], [6.043, 5.832, 10.973], [5.318, 7.782, 7.483], [0.31, 5.913, 6.934], [3.46, 8.271, 5.808], [3.24, 5.997, 10.991], [8.858, 8.914, 8.634], [5.643, 9.071, 8.416], [3.007, 8.592, 10.586], [2.117, 8.838, 8.234], [7.311, 4.863, 5.145], [4.976, 3.59, 5.093], [1.847, 2.175, 7.437], [2.095, 8.552, 6.635], [9.196, 7.421, 9.191], [9.399, 9.639, 12.208], [8.371, 0.562, 10.11], [9.296, 1.217, 5.975], [3.196, 1.749, 13.582], [2.99, 3.917, 9.427], [4.357, 10.012, 8.734], [9.771, 6.56, 7.96], [7.83, 6.673, 9.538], [6.4, 3.652, 7.926], [5.002, 7.804, 5.883], [8.697, 2.614, 5.399], [10.009, 7.608, 10.612], [8.28, 0.032, 5.426], [0.237, 0.011, 9.353], [7.859, 1.195, 12.567], [4.948, 7.836, 12.084], [9.209, 10.45, 8.858], [7.609, 2.692, 13.239], [10.082, 7.51, 13.412], [6.719, 10.214, 5.83], [3.318, 1.574, 5.572], [5.481, 2.404, 7.355], [0.03, 1.298, 11.564], [8.975, 0.568, 11.619], [8.514, 4.124, 5.957], [2.437, 0.591, 10.097], [6.064, 8.851, 5.206], [6.172, 4.228, 10.971], [2.401, 7.604, 12.91], [1.253, 4.799, 7.667], [3.393, 7.475, 11.673], [6.271, 2.451, 22.083], [8.843, 9.519, 19.709], [7.736, 2.449, 23.476], [2.949, 0.906, 19.033], [7.683, 8.056, 16.19], [1.018, 5.951, 22.086], [1.019, 9.456, 22.083], [1.021, 2.454, 22.093], [8.994, 9.464, 21.885], [3.782, 7.705, 23.842], [7.332, 5.88, 17.556], [1.906, 6.276, 19.245], [5.146, 4.32, 20.269], [6.588, 4.197, 23.905], [3.745, 9.466, 21.887], [1.31, 7.933, 14.549], [4.551, 6.038, 17.947], [3.781, 4.203, 23.853], [5.158, 7.7, 22.376], [7.741, 5.948, 23.475], [10.193, 7.907, 20.217], [1.344, 7.704, 23.895], [8.997, 2.452, 21.894], [5.152, 0.702, 22.375], [9.126, 2.275, 19.469], [7.483, 8.121, 19.028], [6.06, 9.976, 15.145], [10.402, 0.704, 22.378], [5.127, 0.708, 20.267], [9.007, 6.549, 16.511], [3.787, 5.81, 19.793], [6.594, 7.699, 23.901], [0.7, 7.737, 18.486], [4.024, 9.602, 19.538], [7.741, 9.453, 23.472], [4.172, 2.446, 19.529], [10.142, 0.652, 20.301], [2.672, 3.89, 19.605], [2.491, 5.951, 23.472], [6.268, 9.451, 22.086], [2.489, 2.453, 23.48], [9.028, 4.203, 23.849], [7.612, 3.443, 19.028], [1.337, 0.701, 23.904], [4.698, 7.644, 20.232], [9.959, 5.977, 18.235], [3.669, 4.253, 14.606], [8.041, 0.626, 18.773], [9.028, 0.701, 23.85], [10.114, 4.08, 20.24], [5.082, 9.224, 17.933], [9.942, 3.057, 15.556], [6.585, 0.702, 23.901], [9.076, 4.896, 15.573], [3.779, 0.704, 23.849], [1.34, 4.205, 23.907], [10.406, 7.704, 22.373], [0.968, 4.437, 18.71], [6.119, 7.6, 17.41], [10.405, 4.201, 22.381], [4.624, 2.861, 17.693], [8.995, 5.954, 21.889], [9.033, 7.705, 23.842], [3.748, 5.949, 21.889], [2.49, 9.456, 23.47], [3.746, 2.456, 21.894], [5.153, 4.198, 22.38], [1.764, 4.619, 16.887], [6.269, 5.947, 22.09], [3.443, 5.425, 16.238], [8.287, 2.376, 16.476], [10.048, 9.456, 18.058], [0.072, 2.653, 17.996], [2.3, 8.928, 18.572], [5.357, 7.247, 13.962], [10.232, 0.956, 15.573], [7.288, 3.709, 11.992], [2.335, 3.826, 12.21], [10.124, 4.744, 11.632], [7.732, 7.659, 11.95], [2.721, 7.026, 15.571], [0.23, 7.622, 16.336], [5.46, 6.363, 15.732], [6.479, 3.754, 16.583], [7.844, 5.603, 19.824], [1.457, 0.417, 17.278], [8.053, 0.018, 16.296], [4.69, 0.655, 14.428], [1.817, 9.758, 14.989], [0.98, 0.791, 13.668]]}, "structure_after_r2SCAN": {"cell_angstrom": [10.5, 10.5, 29.0], "elements": "O O O O Si O Si O O O O O Si O O Si Si Si O Si Si O O O Si O Si O O Si O O O Si O O O O O Si Si O O Si O O O O O Si Si O O O O O O Si Si O Si O O O Si Si O O Si O O Si O Hf Hf O O O O O O O O O O O O Hf O O Hf Hf O O O Hf Hf O O Hf O Hf Hf O Hf Hf Hf Hf O O Hf O Hf O O O O O O O O O O Hf O O O O Hf Hf Hf Hf O O O O Hf O Hf O O Hf O O O O Hg O O O Hg O O O O Ac Ac Ac Ac Hg O Hg", "tags": "010011110010000101000110111100010010000011101100100010111111000110101101212112222211122112221222111211121121112222121111211121222112122222212111111111111111111111", "positions_angstrom": [[7.958, 3.794, 7.454], [6.147, 8.549, 9.851], [5.118, 6.359, 5.154], [9.864, 5.05, 5.903], [2.92, 9.678, 9.406], [0.798, 2.771, 9.56], [3.297, 4.483, 10.892], [9.084, 3.072, 13.659], [9.252, 0.925, 7.605], [0.346, 1.408, 5.472], [4.667, 3.782, 11.392], [6.62, 9.999, 7.467], [1.799, 3.466, 8.416], [5.679, 4.941, 7.242], [5.818, 0.955, 5.294], [9.37, 7.951, 11.932], [1.825, 1.175, 6.149], [2.516, 3.39, 13.583], [1.164, 7.209, 6.36], [4.845, 2.131, 5.845], [5.746, 4.946, 5.61], [6.421, 3.6, 9.499], [6.427, 2.594, 14.191], [1.703, 10.051, 6.155], [0.954, 1.258, 10.125], [1.04, 3.371, 14.214], [6.706, 7.262, 10.713], [6.133, 5.782, 11.038], [5.318, 7.782, 7.483], [0.31, 5.913, 6.934], [3.46, 8.271, 5.808], [3.343, 6.099, 10.779], [8.858, 8.914, 8.634], [5.643, 9.071, 8.416], [2.98, 8.697, 10.656], [2.117, 8.838, 8.234], [7.311, 4.863, 5.145], [4.976, 3.59, 5.093], [1.847, 2.175, 7.437], [2.095, 8.552, 6.635], [9.118, 7.397, 9.136], [9.542, 9.544, 12.22], [8.409, 0.48, 10.159], [9.296, 1.217, 5.975], [2.954, 1.824, 13.219], [3.026, 3.926, 9.365], [4.357, 10.012, 8.734], [9.771, 6.56, 7.96], [7.739, 6.706, 9.514], [6.4, 3.652, 7.926], [5.002, 7.804, 5.883], [8.697, 2.614, 5.399], [10.013, 7.5, 10.506], [8.28, 0.032, 5.426], [0.26, 0.034, 9.327], [7.959, 1.09, 12.614], [5.086, 7.784, 11.954], [9.227, 10.445, 8.857], [7.612, 2.608, 13.16], [10.274, 7.144, 13.06], [6.719, 10.214, 5.83], [3.318, 1.574, 5.572], [5.481, 2.404, 7.355], [0.06, 1.279, 11.54], [9.072, 0.494, 11.642], [8.514, 4.124, 5.957], [2.452, 0.64, 10.044], [6.064, 8.851, 5.206], [6.17, 4.188, 10.965], [2.624, 7.508, 12.963], [1.253, 4.799, 7.667], [3.486, 7.501, 11.609], [6.075, 2.386, 21.919], [8.618, 9.422, 19.556], [7.54, 2.383, 23.312], [2.801, 0.885, 18.934], [7.418, 8.01, 16.03], [0.822, 5.886, 21.922], [0.822, 9.39, 21.919], [0.825, 2.389, 21.929], [8.798, 9.399, 21.721], [3.586, 7.64, 23.678], [7.153, 5.794, 17.374], [1.812, 6.157, 18.773], [4.937, 4.263, 20.111], [6.392, 4.132, 23.741], [3.549, 9.4, 21.722], [1.397, 7.795, 14.59], [4.426, 5.93, 17.843], [3.584, 4.138, 23.689], [4.962, 7.634, 22.212], [7.544, 5.883, 23.311], [10.019, 7.823, 20.039], [1.147, 7.639, 23.731], [8.8, 2.387, 21.73], [4.956, 0.636, 22.211], [8.834, 2.19, 19.426], [7.267, 8.012, 18.88], [5.845, 10.043, 14.825], [10.206, 0.639, 22.214], [4.96, 0.687, 20.089], [8.787, 6.541, 16.433], [3.599, 5.762, 19.664], [6.397, 7.634, 23.737], [0.509, 7.671, 18.326], [3.852, 9.557, 19.41], [7.544, 9.388, 23.308], [3.958, 2.442, 19.396], [9.963, 0.556, 20.087], [2.408, 3.844, 19.563], [2.294, 5.886, 23.308], [6.072, 9.385, 21.922], [2.293, 2.387, 23.316], [8.832, 4.138, 23.685], [7.352, 3.329, 18.826], [1.14, 0.636, 23.74], [4.495, 7.586, 20.069], [9.788, 5.906, 18.085], [3.567, 4.124, 14.6], [7.834, 0.542, 18.622], [8.831, 0.636, 23.686], [9.856, 4.013, 20.079], [4.858, 9.141, 17.764], [9.974, 3.081, 15.712], [6.389, 0.636, 23.737], [9.07, 4.979, 15.366], [3.582, 0.639, 23.685], [1.144, 4.14, 23.743], [10.209, 7.639, 22.209], [0.725, 4.37, 18.642], [5.87, 7.5, 17.297], [10.208, 4.136, 22.217], [4.19, 3.107, 17.512], [8.799, 5.889, 21.725], [8.836, 7.64, 23.678], [3.552, 5.884, 21.725], [2.293, 9.391, 23.306], [3.549, 2.391, 21.73], [4.956, 4.132, 22.216], [1.388, 4.196, 16.686], [6.073, 5.882, 21.926], [3.209, 5.057, 16.327], [8.243, 2.43, 16.293], [9.753, 9.301, 17.86], [-0.202, 2.583, 17.923], [2.052, 8.892, 18.589], [5.283, 7.083, 13.871], [10.232, 1.084, 15.398], [7.34, 3.596, 11.884], [2.266, 4.122, 12.096], [9.945, 4.996, 13.139], [7.762, 7.681, 11.918], [2.501, 6.749, 15.766], [-0.0, 7.602, 16.11], [5.222, 6.217, 15.63], [6.302, 3.727, 16.449], [7.621, 5.549, 19.699], [1.124, 0.384, 17.419], [7.805, 0.022, 16.11], [4.539, 0.747, 14.027], [1.796, 9.619, 15.028], [1.041, 0.696, 13.684]]}, "run_times": ["melt and quench of 2 cells with the learned potential PET-MAD, 64 runs (162 atoms): 2,187 to 12,971 s each on 4 vCPUs (AMD EPYC, Intel Xeon).", "r²SCAN relaxation, 117 runs (162 atoms): 395 to 4,771 s each on 16 vCPUs (AMD EPYC, Intel Xeon).", "HSE06 single point (162 atoms): 1,364 s on 16 vCPUs (AMD EPYC)."]}